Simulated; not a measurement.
{"formula": "BiBr2F", "space_group": "Immm", "property": "refractive index and optical absorption", "method": {"name": "r²SCAN+rVV10 by independent particles, moved to HSE06's gap, without excitons, local fields, phonons or spin–orbit coupling", "program": "dft", "known_error": "In our tests on 54 crystals with direct gaps over 1.2 eV, it missed the refractive index measured below the gap by 3% on average, while Abbe numbers were about a quarter too high, and absorption near the edge was often only half the measured."}, "notes": ["Local fields would lower the index and the absorption most for light polarised perpendicular to its layers. In our tests on four layered semiconductors, that index less the one within the layers was 0.2 to 0.6 too high, so a large birefringence may be half the real one, and a small one many times too small or of the wrong sign. If p, d or f levels of Bi form a band edge, spin–orbit coupling mixes them, which can shrink the spread between polarisations.", "The onsets share the error of HSE06's gap. In our tests on 56 compounds of Tl, Pb or Bi, HSE06 without spin–orbit coupling missed the measured gap by 0.5 eV on average, and was usually too wide.", "Coordinates of k are in the reciprocal axes of the conventional cell.", "The remaining notes are on the crystal's structure and ground state.", "Without spin–orbit coupling, the gap in r²SCAN+rVV10 of a compound of Pb, Bi or Po can be far wider than the real one, as it is in PbTe and Bi₂Te₃.", "With spin–orbit coupling a gap in r²SCAN+rVV10 is usually too narrow, so it needn't be nearer the real one than the gap without."], "caution": "Some of these results are doubtful; see the notes after them.", "values": {"refractive_index_at_long_wavelengths": 2.16, "electronic_permittivity": 4.68, "refractive_index_at_589_nm": 2.28, "refractive_index_at_589_nm_by_polarisation": {"along a": 2.53, "along b": 1.86, "along c": 2.4}, "birefringence_at_long_wavelengths": 0.555, "birefringence_at_589_nm": 0.666, "abbe_number": 13, "onset_of_direct_absorption_at_1_per_μm_eV": 3.61, "onset_above_band_gap_eV": 0.14, "onset_of_direct_absorption_at_10_per_μm_eV": 3.94, "direct_absorption_at_589_nm_per_μm": 0, "efficiency_of_an_ideal_solar_cell_0.5_μm_thick_by_direct_absorption_percent": 0.8}, "structure": {"cell": {"a": 4.164, "b": 4.509, "c": 12.553}, "sites": [["Bi", "2a", 0, 0, 0], ["Br", "4j", 0.5, 0, 0.1584], ["F", "2d", 0.5, 0, 0.5]], "relaxed_in": "r²SCAN+rVV10", "starting_structure": "a calculated one, made by putting other elements into a structure from the Materials Project or the Crystallography Open Database and relaxing it with the learned potential PET-OMat"}, "ground_state": {"method": "r²SCAN+rVV10", "program": "dft", "energy_above_hull_meV_per_atom": 60, "magnetic_order": "none"}, "notes_on_the_results": {"notes": ["Every transition is moved up by 0.51 eV, which makes the least direct gap 3.59 eV, as in HSE06. The band gap in HSE06 is 3.47 eV, and without phonons nothing is absorbed between the two.", "The transition across r²SCAN+rVV10's least direct gap, at the zone-boundary point k = (0, 0.5, 0.5), is allowed: its Kane energy 2|p|²/m is 1.29 eV, as a mean over polarisations (0.00 along a, 0.01 along b and 3.9 along c).", "Some polarisation reaches 1 per μm at 3.59 eV, and at 3.90 eV all of them do, a spread of 0.31 eV. By axis, it is first reached at 3.90 eV along a, 3.90 eV along b and 3.59 eV along c.", "Up to 11 eV, the mean ε₂, smoothed by 0.1 eV, has peaks of 11 at 4.8 eV and 11 at 5.4 eV.", "Spin–orbit coupling, which is left out, narrows the least direct gap by 0.92 eV, and may move the onsets by as much. The Abbe number would be lower, with the edge so near to blue light. A solar cell's efficiency could be far from this one.", "The remaining notes are on the crystal's structure and ground state.", "The crystal's relaxation began in space group C2/m with 4 atoms in the primitive cell, and ended within 0.03 Å of the higher symmetry of space group Immm."]}, "run_times": {"this_property": ["HSE06 single point with band energies (4 atoms, 48 k-points, bands at 6 k-points): 10 s on 16 vCPUs (AMD EPYC).", "r²SCAN+rVV10 single point with independent-particle optics (4 atoms, 144 k-points, 40 bands, k·p interpolation between the k-points): 37 s on 4 vCPUs (Intel Xeon).", "r²SCAN+rVV10 single point with independent-particle optics (4 atoms, 144 k-points, 1 k-point for the optics, 10 empty bands): 20 s on 4 vCPUs (Intel Xeon).", "Together these used 6.5 vCPU-minutes."]}}